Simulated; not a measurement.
{"material": "amorphous Nd₀.₇Hf₀.₃O₁.₆₅ on GaN", "family": "amorphous insulators on GaN and silicon carbide", "design": {"channel": "GaN", "host": "Nd", "guest": "Hf", "share": 0.3, "nitrogen": 0}, "what": "one periodic stack of amorphous Nd₀.₇Hf₀.₃O₁.₆₅ and GaN(0001), with two interfaces", "formula": "Ga120Hf11Nd26H18N120O70", "method": "Quenched from the melt with the learned potential PET-MAD, and partly relaxed in r²SCAN (our DFT code) with the channel's inner planes held. The barriers use this stack's line-up, HSE06 edges for the channel, and dielectric-dependent PBE0 edges for the vibrating glass. The channel is two mirrored halves, whose backs are capped with hydrogen and face each other across a gap.", "check_against_measurements": {"summary": "Barriers for holes were compared with 18 photoemission values from three groups, mostly of simple oxides on GaN. A change of insulator within one group's values was 0.63 eV off, against 1.03 eV for predicting no change, but among the metal oxides alone it was hardly better than predicting no change. Barriers for electrons failed the same check (1.6 eV off, no better than no change), and oxynitrides, the interface's own dipole and the other properties are unchecked.", "properties": {"barrier for holes": {"bar": "missed, with an error in a change of 0.63 eV, where 0.5 was allowed and predicting no change gives 1.03", "least_change_taken_as_resolved": "0.65 eV"}}, "failed": {"barrier for electrons": "an error in a change of 1.63 eV, against a bar of 0.50 and 1.60 for predicting no change"}}, "known_limit": "Against 12 measured cases on GaN and SiC, ten of this method's conduction edges were within about 0.8 eV, as often high as low. MgO's was about 3 eV too low, and that of an oxide of Al and Ti 1.5 eV too high. So a change in the barrier for electrons between insulators was no better than predicting none. Where our DFT code holds a lanthanide's 4f shell in the core, it uses pslibrary's PAW files with an added f projector. That projector was set by agreement with VASP, so a repeat in VASP isn't wholly independent.", "caveats": ["The learned potential treated Nd as La. DFT has Nd with its 4f shell in the core, so the edges leave out any 4f levels.", "By our own rule, a cell is partly crystallised if its cations' strongest Bragg peak is over half a perfect crystal's. Glassy ones have 0.15 to 0.4 of it, and some lie between.", "The hybrid's gaps of these glasses can miss those of real films by about 2 eV either way. Silica's is 9.9 eV against a measured 8.9 (Afanas'ev and Stesmans, 2000), and MgO's barriers on GaN are 2.3 eV for holes and 0.1 for electrons, against a measured 1.2 and 2.8 (Supardan and colleagues, 2019)."], "quench_ps": 13.8, "partly_crystallised": false, "strongest_bragg_peak_of_the_cations": 0.3, "barriers_ev": {"electrons": 1.351, "holes": 0.914}, "r2scan_gap_at_one_k_point_ev": 1.928, "largest_force_left_ev_angstrom": 0.151, "structure_from_learned_potential": {"lattice_angstrom": [[9.567, 5.524, 0.0], [-9.567, 5.524, 0.0], [0.0, 0.0, 46.838]], "sites_fractional": [["Ga", 0.0021, 0.5012, 0.6008], ["Ga", 0.1701, 0.8299, 0.6003], ["Ga", 0.9954, 0.9932, 0.6007], ["Ga", 0.1677, 0.3312, 0.5916], ["Ga", 0.3323, 0.6632, 0.6017], ["Ga", 0.3327, 0.1716, 0.5996], ["Ga", 0.5059, 0.5045, 0.6016], ["Ga", 0.6644, 0.8325, 0.5893], ["Ga", 0.4975, 0.995, 0.5981], ["Ga", 0.6687, 0.3371, 0.5977], ["Ga", 0.8382, 0.6672, 0.5995], ["Ga", 0.8377, 0.1663, 0.5976], ["N", 0.1695, 0.6647, 0.5857], ["N", 0.3346, 0.0034, 0.5862], ["N", 0.1602, 0.1604, 0.5848], ["N", 0.3365, 0.4991, 0.5861], ["N", 0.4954, 0.829, 0.584], ["N", 0.5006, 0.3366, 0.5858], ["N", 0.6693, 0.6671, 0.5847], ["N", 0.8344, 0.9989, 0.5843], ["N", 0.6672, 0.1653, 0.5856], ["N", 0.8358, 0.5007, 0.5849], ["N", 0.0048, 0.8334, 0.5857], ["N", 0.0017, 0.334, 0.5848], ["Ga", 0.1668, 0.6665, 0.5443], ["Ga", 0.3326, 0.0002, 0.5441], ["Ga", 0.1659, 0.164, 0.5428], ["Ga", 0.336, 0.5023, 0.5435], ["Ga", 0.4969, 0.8327, 0.5422], ["Ga", 0.4999, 0.3337, 0.544], ["Ga", 0.6673, 0.6639, 0.5427], ["Ga", 0.8361, 0.0019, 0.5423], ["Ga", 0.6662, 0.1666, 0.5436], ["Ga", 0.8342, 0.5004, 0.5436], ["Ga", 0.001, 0.8331, 0.5442], ["Ga", 0.9992, 0.3345, 0.5427], ["N", 0.0, 0.5, 0.5299], ["N", 0.1667, 0.8333, 0.5299], ["N", 0.0, 0.0, 0.5299], ["N", 0.1667, 0.3333, 0.5299], ["N", 0.3333, 0.6667, 0.5299], ["N", 0.3333, 0.1667, 0.5299], ["N", 0.5, 0.5, 0.5299], ["N", 0.6667, 0.8333, 0.5299], ["N", 0.5, 0.0, 0.5299], ["N", 0.6667, 0.3333, 0.5299], ["N", 0.8333, 0.6667, 0.5299], ["N", 0.8333, 0.1667, 0.5299], ["Ga", 0.0, 0.5, 0.4881], ["Ga", 0.1667, 0.8333, 0.4881], ["Ga", 0.0, 0.0, 0.4881], ["Ga", 0.1667, 0.3333, 0.4881], ["Ga", 0.3333, 0.6667, 0.4881], ["Ga", 0.3333, 0.1667, 0.4881], ["Ga", 0.5, 0.5, 0.4881], ["Ga", 0.6667, 0.8333, 0.4881], ["Ga", 0.5, 0.0, 0.4881], ["Ga", 0.6667, 0.3333, 0.4881], ["Ga", 0.8333, 0.6667, 0.4881], ["Ga", 0.8333, 0.1667, 0.4881], ["N", 0.1667, 0.6667, 0.4745], ["N", 0.3333, 1.0, 0.4745], ["N", 0.1667, 0.1667, 0.4745], ["N", 0.3333, 0.5, 0.4745], ["N", 0.5, 0.8333, 0.4745], ["N", 0.5, 0.3333, 0.4745], ["N", 0.6667, 0.6667, 0.4745], ["N", 0.8333, 1.0, 0.4745], ["N", 0.6667, 0.1667, 0.4745], ["N", 0.8333, 0.5, 0.4745], ["N", 0.0, 0.8333, 0.4745], ["N", 1.0, 0.3333, 0.4745], ["Ga", 0.1667, 0.6667, 0.4327], ["Ga", 0.3333, 1.0, 0.4327], ["Ga", 0.1667, 0.1667, 0.4327], ["Ga", 0.3333, 0.5, 0.4327], ["Ga", 0.5, 0.8333, 0.4327], ["Ga", 0.5, 0.3333, 0.4327], ["Ga", 0.6667, 0.6667, 0.4327], ["Ga", 0.8333, 1.0, 0.4327], ["Ga", 0.6667, 0.1667, 0.4327], ["Ga", 0.8333, 0.5, 0.4327], ["Ga", 0.0, 0.8333, 0.4327], ["Ga", 1.0, 0.3333, 0.4327], ["N", 0.0, 0.5, 0.419], ["N", 0.1667, 0.8333, 0.419], ["N", 0.0, 0.0, 0.419], ["N", 0.1667, 0.3333, 0.419], ["N", 0.3333, 0.6667, 0.419], ["N", 0.3333, 0.1667, 0.419], ["N", 0.5, 0.5, 0.419], ["N", 0.6667, 0.8333, 0.419], ["N", 0.5, 0.0, 0.419], ["N", 0.6667, 0.3333, 0.419], ["N", 0.8333, 0.6667, 0.419], ["N", 0.8333, 0.1667, 0.419], ["Ga", 0.0, 0.5, 0.3772], ["Ga", 0.1667, 0.8333, 0.3772], ["Ga", 0.0, 0.0, 0.3772], ["Ga", 0.1667, 0.3333, 0.3772], ["Ga", 0.3333, 0.6667, 0.3772], ["Ga", 0.3333, 0.1667, 0.3772], ["Ga", 0.5, 0.5, 0.3772], ["Ga", 0.6667, 0.8333, 0.3772], ["Ga", 0.5, 0.0, 0.3772], ["Ga", 0.6667, 0.3333, 0.3772], ["Ga", 0.8333, 0.6667, 0.3772], ["Ga", 0.8333, 0.1667, 0.3772], ["N", 0.1667, 0.6667, 0.3636], ["N", 0.3333, 1.0, 0.3636], ["N", 0.1667, 0.1667, 0.3636], ["N", 0.3333, 0.5, 0.3636], ["N", 0.5, 0.8333, 0.3636], ["N", 0.5, 0.3333, 0.3636], ["N", 0.6667, 0.6667, 0.3636], ["N", 0.8333, 1.0, 0.3636], ["N", 0.6667, 0.1667, 0.3636], ["N", 0.8333, 0.5, 0.3636], ["N", 0.0, 0.8333, 0.3636], ["N", 1.0, 0.3333, 0.3636], ["H", 0.3333, 1.0, 0.3418], ["H", 0.1667, 0.1667, 0.3418], ["H", 0.3333, 0.5, 0.3418], ["H", 0.5, 0.8333, 0.3418], ["H", 0.6667, 0.6667, 0.3418], ["H", 0.6667, 0.1667, 0.3418], ["H", 0.8333, 0.5, 0.3418], ["H", 0.0, 0.8333, 0.3418], ["H", 1.0, 0.3333, 0.3418], ["Ga", 0.9941, 0.4921, 0.0014], ["Ga", 0.1628, 0.8234, 0.0018], ["Ga", 0.0072, 0.0054, 0.9998], ["Ga", 0.1666, 0.3337, 0.9994], ["Ga", 0.3362, 0.6682, 0.0029], ["Ga", 0.3344, 0.1721, 0.0024], ["Ga", 0.5042, 0.5076, 0.9995], ["Ga", 0.6774, 0.8393, 0.9985], ["Ga", 0.4946, 0.998, 1.0], ["Ga", 0.661, 0.329, 0.9987], ["Ga", 0.8367, 0.6744, 0.9979], ["Ga", 0.8232, 0.1619, 0.9993], ["N", 0.163, 0.6585, 0.015], ["N", 0.3275, 0.9974, 0.0137], ["N", 0.1674, 0.1705, 0.0147], ["N", 0.3339, 0.4992, 0.0139], ["N", 0.5071, 0.837, 0.0132], ["N", 0.503, 0.3396, 0.0137], ["N", 0.6713, 0.6714, 0.0131], ["N", 0.8385, 0.0041, 0.0131], ["N", 0.6609, 0.1652, 0.014], ["N", 0.8298, 0.5012, 0.0116], ["N", 0.0013, 0.8347, 0.0136], ["N", 0.995, 0.3267, 0.0132], ["Ga", 0.166, 0.6654, 0.0564], ["Ga", 0.3328, 0.9997, 0.0556], ["Ga", 0.1662, 0.1671, 0.0558], ["Ga", 0.3334, 0.4989, 0.0555], ["Ga", 0.5023, 0.8347, 0.0553], ["Ga", 0.5013, 0.3349, 0.0554], ["Ga", 0.6676, 0.6676, 0.055], ["Ga", 0.834, 0.0006, 0.055], ["Ga", 0.6662, 0.1668, 0.0554], ["Ga", 0.8323, 0.5005, 0.0546], ["Ga", 0.9996, 0.8334, 0.0553], ["Ga", 0.9995, 0.3318, 0.0552], ["N", 0.0, 0.5, 0.0691], ["N", 0.1667, 0.8333, 0.0691], ["N", 0.0, 0.0, 0.0691], ["N", 0.1667, 0.3333, 0.0691], ["N", 0.3333, 0.6667, 0.0691], ["N", 0.3333, 0.1667, 0.0691], ["N", 0.5, 0.5, 0.0691], ["N", 0.6667, 0.8333, 0.0691], ["N", 0.5, 0.0, 0.0691], ["N", 0.6667, 0.3333, 0.0691], ["N", 0.8333, 0.6667, 0.0691], ["N", 0.8333, 0.1667, 0.0691], ["Ga", 0.0, 0.5, 0.1109], ["Ga", 0.1667, 0.8333, 0.1109], ["Ga", 0.0, 0.0, 0.1109], ["Ga", 0.1667, 0.3333, 0.1109], ["Ga", 0.3333, 0.6667, 0.1109], ["Ga", 0.3333, 0.1667, 0.1109], ["Ga", 0.5, 0.5, 0.1109], ["Ga", 0.6667, 0.8333, 0.1109], ["Ga", 0.5, 0.0, 0.1109], ["Ga", 0.6667, 0.3333, 0.1109], ["Ga", 0.8333, 0.6667, 0.1109], ["Ga", 0.8333, 0.1667, 0.1109], ["N", 0.1667, 0.6667, 0.1246], ["N", 0.3333, 1.0, 0.1246], ["N", 0.1667, 0.1667, 0.1246], ["N", 0.3333, 0.5, 0.1246], ["N", 0.5, 0.8333, 0.1246], ["N", 0.5, 0.3333, 0.1246], ["N", 0.6667, 0.6667, 0.1246], ["N", 0.8333, 1.0, 0.1246], ["N", 0.6667, 0.1667, 0.1246], ["N", 0.8333, 0.5, 0.1246], ["N", 0.0, 0.8333, 0.1246], ["N", 1.0, 0.3333, 0.1246], ["Ga", 0.1667, 0.6667, 0.1663], ["Ga", 0.3333, 1.0, 0.1663], ["Ga", 0.1667, 0.1667, 0.1663], ["Ga", 0.3333, 0.5, 0.1663], ["Ga", 0.5, 0.8333, 0.1663], ["Ga", 0.5, 0.3333, 0.1663], ["Ga", 0.6667, 0.6667, 0.1663], ["Ga", 0.8333, 1.0, 0.1663], ["Ga", 0.6667, 0.1667, 0.1663], ["Ga", 0.8333, 0.5, 0.1663], ["Ga", 0.0, 0.8333, 0.1663], ["Ga", 1.0, 0.3333, 0.1663], ["N", 0.0, 0.5, 0.18], ["N", 0.1667, 0.8333, 0.18], ["N", 0.0, 0.0, 0.18], ["N", 0.1667, 0.3333, 0.18], ["N", 0.3333, 0.6667, 0.18], ["N", 0.3333, 0.1667, 0.18], ["N", 0.5, 0.5, 0.18], ["N", 0.6667, 0.8333, 0.18], ["N", 0.5, 0.0, 0.18], ["N", 0.6667, 0.3333, 0.18], ["N", 0.8333, 0.6667, 0.18], ["N", 0.8333, 0.1667, 0.18], ["Ga", 0.0, 0.5, 0.2218], ["Ga", 0.1667, 0.8333, 0.2218], ["Ga", 0.0, 0.0, 0.2218], ["Ga", 0.1667, 0.3333, 0.2218], ["Ga", 0.3333, 0.6667, 0.2218], ["Ga", 0.3333, 0.1667, 0.2218], ["Ga", 0.5, 0.5, 0.2218], ["Ga", 0.6667, 0.8333, 0.2218], ["Ga", 0.5, 0.0, 0.2218], ["Ga", 0.6667, 0.3333, 0.2218], ["Ga", 0.8333, 0.6667, 0.2218], ["Ga", 0.8333, 0.1667, 0.2218], ["N", 0.1667, 0.6667, 0.2355], ["N", 0.3333, 1.0, 0.2355], ["N", 0.1667, 0.1667, 0.2355], ["N", 0.3333, 0.5, 0.2355], ["N", 0.5, 0.8333, 0.2355], ["N", 0.5, 0.3333, 0.2355], ["N", 0.6667, 0.6667, 0.2355], ["N", 0.8333, 1.0, 0.2355], ["N", 0.6667, 0.1667, 0.2355], ["N", 0.8333, 0.5, 0.2355], ["N", 0.0, 0.8333, 0.2355], ["N", 1.0, 0.3333, 0.2355], ["H", 0.3333, 1.0, 0.2572], ["H", 0.1667, 0.1667, 0.2572], ["H", 0.3333, 0.5, 0.2572], ["H", 0.5, 0.8333, 0.2572], ["H", 0.6667, 0.6667, 0.2572], ["H", 0.6667, 0.1667, 0.2572], ["H", 0.8333, 0.5, 0.2572], ["H", 0.0, 0.8333, 0.2572], ["H", 1.0, 0.3333, 0.2572], ["O", 0.2204, 0.6677, 0.8604], ["O", 0.1566, 0.6781, 0.7712], ["Nd", 0.6845, 0.9119, 0.876], ["O", 0.519, 0.98, 0.6373], ["O", 0.2783, 0.3995, 0.7068], ["O", 0.0551, 0.349, 0.8731], ["Nd", 0.4421, 0.2288, 0.8667], ["O", 0.2877, 0.5061, 0.8289], ["Nd", 0.3627, 0.3611, 0.9335], ["O", 0.1981, 0.8366, 0.639], ["O", 0.2835, 0.678, 0.7183], ["O", 0.0539, 0.9066, 0.9073], ["O", 0.3366, 0.1932, 0.9635], ["Nd", 0.6695, 0.9086, 0.7421], ["O", 0.4608, 0.4525, 0.7524], ["O", 0.8392, 0.5948, 0.861], ["O", 0.17, 0.9931, 0.7663], ["Nd", 0.4266, 0.3672, 0.6721], ["O", 0.8268, 0.9719, 0.7011], ["O", 0.6245, 0.3907, 0.7004], ["O", 0.0323, 0.0113, 0.9604], ["O", 0.1095, 0.8234, 0.8195], ["O", 0.6514, 0.3124, 0.9588], ["Nd", 0.0638, 0.1404, 0.8664], ["Hf", 0.6293, 0.0399, 0.8174], ["O", 0.8352, 0.1567, 0.6367], ["O", 0.5499, 0.4504, 0.841], ["O", 0.8531, 0.7008, 0.9577], ["O", 0.5099, 0.9785, 0.7194], ["O", 0.0581, 0.1051, 0.8143], ["Nd", 0.3057, 0.7233, 0.8133], ["O", 0.986, 0.4704, 0.9606], ["Nd", 0.0754, 0.7708, 0.8713], ["Hf", 0.8872, 0.8774, 0.9334], ["O", 0.4527, 0.7053, 0.7707], ["O", 0.7156, 0.8536, 0.9588], ["O", 0.5493, 0.8487, 0.8321], ["Nd", 0.8599, 0.52, 0.6692], ["O", 0.3598, 0.6737, 0.6395], ["Hf", 0.6122, 0.1325, 0.9337], ["Nd", 0.3348, 0.9179, 0.7525], ["O", 0.5133, 0.54, 0.96], ["O", 0.9692, 0.9726, 0.6394], ["O", 0.3585, 0.2295, 0.8018], ["Nd", 0.7498, 0.7966, 0.6645], ["O", 0.5885, 0.4303, 0.9012], ["Nd", 0.929, 0.6241, 0.796], ["Nd", 0.2567, 0.2364, 0.7463], ["Nd", 0.9706, 0.257, 0.9312], ["O", 0.0361, 0.6216, 0.9103], ["Nd", 0.7994, 0.5013, 0.9315], ["O", 0.8428, 0.718, 0.6946], ["O", 0.3009, 0.1989, 0.6369], ["O", 0.9953, 0.4928, 0.6388], ["Hf", 0.3656, 0.5679, 0.7354], ["O", 0.4514, 0.1316, 0.9101], ["O", 0.2178, 0.4156, 0.7672], ["O", 0.3374, 0.6842, 0.9639], ["O", 0.7876, 0.8058, 0.7573], ["Hf", 0.6735, 0.1593, 0.6515], ["O", 0.6706, 0.3258, 0.6374], ["O", 0.749, 0.7528, 0.9004], ["O", 0.4645, 0.1778, 0.7469], ["O", 0.8048, 0.1093, 0.8444], ["O", 0.1432, 0.1111, 0.7032], ["Nd", 0.1636, 0.9956, 0.6644], ["O", 0.1663, 0.3364, 0.9598], ["Nd", 0.9859, 0.2218, 0.6995], ["O", 0.7847, 0.1494, 0.9598], ["O", 0.4901, 0.6316, 0.8791], ["Hf", 0.1544, 0.6192, 0.9421], ["Hf", 0.0838, 0.6319, 0.7295], ["O", 0.1551, 0.7835, 0.9623], ["Nd", 0.6869, 0.5783, 0.7351], ["O", 0.6131, 0.1984, 0.8372], ["Hf", 0.6491, 0.5776, 0.8736], ["Nd", 0.9822, 0.8985, 0.73], ["Nd", 0.2493, 0.9932, 0.9394], ["Hf", 0.1886, 0.0344, 0.8098], ["O", 0.728, 0.0998, 0.7808], ["O", 0.7813, 0.2846, 0.9077], ["O", 0.7379, 0.203, 0.6912], ["Nd", 0.5115, 0.7286, 0.9334], ["O", 0.4685, 0.0001, 0.9611], ["O", 0.279, 0.3186, 0.8833], ["O", 0.257, 0.5506, 0.9153], ["O", 0.5519, 0.6807, 0.7135], ["O", 0.9232, 0.6452, 0.7469], ["Hf", 0.5617, 0.1843, 0.7103], ["Nd", 0.3437, 0.8035, 0.6718], ["O", 0.5312, 0.5323, 0.6398], ["O", 0.991, 0.1652, 0.7453], ["Nd", 0.4565, 0.5091, 0.8008], ["O", 0.6879, 0.5035, 0.7849], ["O", 0.149, 0.8171, 0.7088], ["Nd", 0.5806, 0.275, 0.7908], ["O", 0.9853, 0.4608, 0.7074], ["O", 0.9001, 0.0442, 0.9055], ["O", 0.2201, 0.0524, 0.8537], ["O", 0.8337, 0.6701, 0.6379], ["Hf", 0.266, 0.5141, 0.8723], ["O", 0.5828, 0.9577, 0.9106], ["Nd", 0.996, 0.2638, 0.7888], ["O", 0.4325, 0.122, 0.6792], ["O", 0.4319, 0.9801, 0.7987], ["O", 0.909, 0.4103, 0.8093], ["Nd", 0.8527, 0.3493, 0.8585]]}, "structure_after_r2scan": {"lattice_angstrom": [[9.567, 5.524, 0.0], [-9.567, 5.524, 0.0], [0.0, 0.0, 46.838]], "sites_fractional": [["Ga", 0.0017, 0.5016, 0.6022], ["Ga", 0.1709, 0.8332, 0.6023], ["Ga", 0.9941, 0.9916, 0.6011], ["Ga", 0.1694, 0.3321, 0.593], ["Ga", 0.3325, 0.6645, 0.603], ["Ga", 0.3326, 0.1755, 0.6012], ["Ga", 0.5081, 0.5069, 0.6025], ["Ga", 0.6653, 0.8336, 0.5903], ["Ga", 0.4987, 0.9975, 0.6001], ["Ga", 0.6701, 0.3362, 0.5993], ["Ga", 0.8394, 0.6666, 0.6002], ["Ga", 0.8432, 0.1687, 0.5974], ["N", 0.1697, 0.6674, 0.5869], ["N", 0.3364, 0.0067, 0.5874], ["N", 0.1605, 0.1607, 0.5851], ["N", 0.338, 0.501, 0.5867], ["N", 0.4965, 0.8317, 0.5852], ["N", 0.5026, 0.3378, 0.5868], ["N", 0.671, 0.6686, 0.585], ["N", 0.8351, 0.9994, 0.5842], ["N", 0.6693, 0.1651, 0.5863], ["N", 0.8354, 0.4994, 0.5853], ["N", 0.0056, 0.833, 0.586], ["N", 0.0051, 0.3374, 0.5848], ["Ga", 0.1665, 0.667, 0.5452], ["Ga", 0.3328, 0.0007, 0.545], ["Ga", 0.1658, 0.1641, 0.5433], ["Ga", 0.3359, 0.5024, 0.5441], ["Ga", 0.4968, 0.8331, 0.5431], ["Ga", 0.5003, 0.3338, 0.5447], ["Ga", 0.6676, 0.6643, 0.5431], ["Ga", 0.836, 0.0016, 0.5425], ["Ga", 0.6662, 0.1665, 0.5442], ["Ga", 0.8341, 0.5001, 0.5442], ["Ga", 0.0013, 0.8329, 0.5446], ["Ga", 0.0001, 0.3354, 0.5431], ["N", 0.0, 0.5, 0.5299], ["N", 0.1667, 0.8333, 0.5299], ["N", 0.0, 0.0, 0.5299], ["N", 0.1667, 0.3333, 0.5299], ["N", 0.3333, 0.6667, 0.5299], ["N", 0.3333, 0.1667, 0.5299], ["N", 0.5, 0.5, 0.5299], ["N", 0.6667, 0.8333, 0.5299], ["N", 0.5, 0.0, 0.5299], ["N", 0.6667, 0.3333, 0.5299], ["N", 0.8333, 0.6667, 0.5299], ["N", 0.8333, 0.1667, 0.5299], ["Ga", 0.0, 0.5, 0.4881], ["Ga", 0.1667, 0.8333, 0.4881], ["Ga", 0.0, 0.0, 0.4881], ["Ga", 0.1667, 0.3333, 0.4881], ["Ga", 0.3333, 0.6667, 0.4881], ["Ga", 0.3333, 0.1667, 0.4881], ["Ga", 0.5, 0.5, 0.4881], ["Ga", 0.6667, 0.8333, 0.4881], ["Ga", 0.5, 0.0, 0.4881], ["Ga", 0.6667, 0.3333, 0.4881], ["Ga", 0.8333, 0.6667, 0.4881], ["Ga", 0.8333, 0.1667, 0.4881], ["N", 0.1667, 0.6667, 0.4745], ["N", 0.3333, 1.0, 0.4745], ["N", 0.1667, 0.1667, 0.4745], ["N", 0.3333, 0.5, 0.4745], ["N", 0.5, 0.8333, 0.4745], ["N", 0.5, 0.3333, 0.4745], ["N", 0.6667, 0.6667, 0.4745], ["N", 0.8333, 1.0, 0.4745], ["N", 0.6667, 0.1667, 0.4745], ["N", 0.8333, 0.5, 0.4745], ["N", 0.0, 0.8333, 0.4745], ["N", 1.0, 0.3333, 0.4745], ["Ga", 0.1667, 0.6667, 0.4327], ["Ga", 0.3333, 1.0, 0.4327], ["Ga", 0.1667, 0.1667, 0.4327], ["Ga", 0.3333, 0.5, 0.4327], ["Ga", 0.5, 0.8333, 0.4327], ["Ga", 0.5, 0.3333, 0.4327], ["Ga", 0.6667, 0.6667, 0.4327], ["Ga", 0.8333, 1.0, 0.4327], ["Ga", 0.6667, 0.1667, 0.4327], ["Ga", 0.8333, 0.5, 0.4327], ["Ga", 0.0, 0.8333, 0.4327], ["Ga", 1.0, 0.3333, 0.4327], ["N", 0.0, 0.5, 0.419], ["N", 0.1667, 0.8333, 0.419], ["N", 0.0, 0.0, 0.419], ["N", 0.1667, 0.3333, 0.419], ["N", 0.3333, 0.6667, 0.419], ["N", 0.3333, 0.1667, 0.419], ["N", 0.5, 0.5, 0.419], ["N", 0.6667, 0.8333, 0.419], ["N", 0.5, 0.0, 0.419], ["N", 0.6667, 0.3333, 0.419], ["N", 0.8333, 0.6667, 0.419], ["N", 0.8333, 0.1667, 0.419], ["Ga", 0.0, 0.5, 0.3772], ["Ga", 0.1667, 0.8333, 0.3772], ["Ga", 0.0, 0.0, 0.3772], ["Ga", 0.1667, 0.3333, 0.3772], ["Ga", 0.3333, 0.6667, 0.3772], ["Ga", 0.3333, 0.1667, 0.3772], ["Ga", 0.5, 0.5, 0.3772], ["Ga", 0.6667, 0.8333, 0.3772], ["Ga", 0.5, 0.0, 0.3772], ["Ga", 0.6667, 0.3333, 0.3772], ["Ga", 0.8333, 0.6667, 0.3772], ["Ga", 0.8333, 0.1667, 0.3772], ["N", 0.1667, 0.6667, 0.3636], ["N", 0.3333, 1.0, 0.3636], ["N", 0.1667, 0.1667, 0.3636], ["N", 0.3333, 0.5, 0.3636], ["N", 0.5, 0.8333, 0.3636], ["N", 0.5, 0.3333, 0.3636], ["N", 0.6667, 0.6667, 0.3636], ["N", 0.8333, 1.0, 0.3636], ["N", 0.6667, 0.1667, 0.3636], ["N", 0.8333, 0.5, 0.3636], ["N", 0.0, 0.8333, 0.3636], ["N", 1.0, 0.3333, 0.3636], ["H", 0.3333, 1.0, 0.3418], ["H", 0.1667, 0.1667, 0.3418], ["H", 0.3333, 0.5, 0.3418], ["H", 0.5, 0.8333, 0.3418], ["H", 0.6667, 0.6667, 0.3418], ["H", 0.6667, 0.1667, 0.3418], ["H", 0.8333, 0.5, 0.3418], ["H", 0.0, 0.8333, 0.3418], ["H", 1.0, 0.3333, 0.3418], ["Ga", 0.993, 0.4916, 0.0011], ["Ga", 0.1633, 0.8256, 0.0014], ["Ga", 0.0067, 0.0031, 0.9994], ["Ga", 0.1638, 0.3312, 0.9989], ["Ga", 0.3361, 0.6684, 0.0021], ["Ga", 0.3335, 0.1711, 0.0015], ["Ga", 0.5023, 0.507, 0.9991], ["Ga", 0.6764, 0.8382, 0.9979], ["Ga", 0.4939, 0.9987, 0.9998], ["Ga", 0.6617, 0.3296, 0.9976], ["Ga", 0.8353, 0.6718, 0.9966], ["Ga", 0.8236, 0.162, 0.9982], ["N", 0.1628, 0.6591, 0.0145], ["N", 0.3276, 0.9982, 0.0139], ["N", 0.1666, 0.1689, 0.0144], ["N", 0.3318, 0.4984, 0.0136], ["N", 0.5069, 0.8372, 0.0129], ["N", 0.5023, 0.3389, 0.0131], ["N", 0.6708, 0.6705, 0.0127], ["N", 0.8382, 0.0036, 0.0126], ["N", 0.6616, 0.1657, 0.0135], ["N", 0.8294, 0.5007, 0.0116], ["N", 0.9992, 0.8321, 0.0133], ["N", 0.994, 0.3266, 0.013], ["Ga", 0.1659, 0.6654, 0.0559], ["Ga", 0.3327, 0.9999, 0.0555], ["Ga", 0.1662, 0.1669, 0.0555], ["Ga", 0.333, 0.4988, 0.0552], ["Ga", 0.5023, 0.8348, 0.055], ["Ga", 0.5012, 0.3348, 0.0549], ["Ga", 0.6677, 0.6675, 0.0546], ["Ga", 0.834, 0.0007, 0.0546], ["Ga", 0.6663, 0.167, 0.0549], ["Ga", 0.8319, 0.5005, 0.0543], ["Ga", 0.9991, 0.8329, 0.055], ["Ga", 0.9992, 0.3317, 0.0549], ["N", 0.0, 0.5, 0.0691], ["N", 0.1667, 0.8333, 0.0691], ["N", 0.0, 0.0, 0.0691], ["N", 0.1667, 0.3333, 0.0691], ["N", 0.3333, 0.6667, 0.0691], ["N", 0.3333, 0.1667, 0.0691], ["N", 0.5, 0.5, 0.0691], ["N", 0.6667, 0.8333, 0.0691], ["N", 0.5, 0.0, 0.0691], ["N", 0.6667, 0.3333, 0.0691], ["N", 0.8333, 0.6667, 0.0691], ["N", 0.8333, 0.1667, 0.0691], ["Ga", 0.0, 0.5, 0.1109], ["Ga", 0.1667, 0.8333, 0.1109], ["Ga", 0.0, 0.0, 0.1109], ["Ga", 0.1667, 0.3333, 0.1109], ["Ga", 0.3333, 0.6667, 0.1109], ["Ga", 0.3333, 0.1667, 0.1109], ["Ga", 0.5, 0.5, 0.1109], ["Ga", 0.6667, 0.8333, 0.1109], ["Ga", 0.5, 0.0, 0.1109], ["Ga", 0.6667, 0.3333, 0.1109], ["Ga", 0.8333, 0.6667, 0.1109], ["Ga", 0.8333, 0.1667, 0.1109], ["N", 0.1667, 0.6667, 0.1246], ["N", 0.3333, 1.0, 0.1246], ["N", 0.1667, 0.1667, 0.1246], ["N", 0.3333, 0.5, 0.1246], ["N", 0.5, 0.8333, 0.1246], ["N", 0.5, 0.3333, 0.1246], ["N", 0.6667, 0.6667, 0.1246], ["N", 0.8333, 1.0, 0.1246], ["N", 0.6667, 0.1667, 0.1246], ["N", 0.8333, 0.5, 0.1246], ["N", 0.0, 0.8333, 0.1246], ["N", 1.0, 0.3333, 0.1246], ["Ga", 0.1667, 0.6667, 0.1663], ["Ga", 0.3333, 1.0, 0.1663], ["Ga", 0.1667, 0.1667, 0.1663], ["Ga", 0.3333, 0.5, 0.1663], ["Ga", 0.5, 0.8333, 0.1663], ["Ga", 0.5, 0.3333, 0.1663], ["Ga", 0.6667, 0.6667, 0.1663], ["Ga", 0.8333, 1.0, 0.1663], ["Ga", 0.6667, 0.1667, 0.1663], ["Ga", 0.8333, 0.5, 0.1663], ["Ga", 0.0, 0.8333, 0.1663], ["Ga", 1.0, 0.3333, 0.1663], ["N", 0.0, 0.5, 0.18], ["N", 0.1667, 0.8333, 0.18], ["N", 0.0, 0.0, 0.18], ["N", 0.1667, 0.3333, 0.18], ["N", 0.3333, 0.6667, 0.18], ["N", 0.3333, 0.1667, 0.18], ["N", 0.5, 0.5, 0.18], ["N", 0.6667, 0.8333, 0.18], ["N", 0.5, 0.0, 0.18], ["N", 0.6667, 0.3333, 0.18], ["N", 0.8333, 0.6667, 0.18], ["N", 0.8333, 0.1667, 0.18], ["Ga", 0.0, 0.5, 0.2218], ["Ga", 0.1667, 0.8333, 0.2218], ["Ga", 0.0, 0.0, 0.2218], ["Ga", 0.1667, 0.3333, 0.2218], ["Ga", 0.3333, 0.6667, 0.2218], ["Ga", 0.3333, 0.1667, 0.2218], ["Ga", 0.5, 0.5, 0.2218], ["Ga", 0.6667, 0.8333, 0.2218], ["Ga", 0.5, 0.0, 0.2218], ["Ga", 0.6667, 0.3333, 0.2218], ["Ga", 0.8333, 0.6667, 0.2218], ["Ga", 0.8333, 0.1667, 0.2218], ["N", 0.1667, 0.6667, 0.2355], ["N", 0.3333, 1.0, 0.2355], ["N", 0.1667, 0.1667, 0.2355], ["N", 0.3333, 0.5, 0.2355], ["N", 0.5, 0.8333, 0.2355], ["N", 0.5, 0.3333, 0.2355], ["N", 0.6667, 0.6667, 0.2355], ["N", 0.8333, 1.0, 0.2355], ["N", 0.6667, 0.1667, 0.2355], ["N", 0.8333, 0.5, 0.2355], ["N", 0.0, 0.8333, 0.2355], ["N", 1.0, 0.3333, 0.2355], ["H", 0.3333, 1.0, 0.2572], ["H", 0.1667, 0.1667, 0.2572], ["H", 0.3333, 0.5, 0.2572], ["H", 0.5, 0.8333, 0.2572], ["H", 0.6667, 0.6667, 0.2572], ["H", 0.6667, 0.1667, 0.2572], ["H", 0.8333, 0.5, 0.2572], ["H", 0.0, 0.8333, 0.2572], ["H", 1.0, 0.3333, 0.2572], ["O", 0.1978, 0.653, 0.8593], ["O", 0.155, 0.6766, 0.7708], ["Nd", 0.6815, 0.9094, 0.8763], ["O", 0.5211, 0.99, 0.6401], ["O", 0.2541, 0.3872, 0.7077], ["O", 0.0473, 0.334, 0.8745], ["Nd", 0.4346, 0.2217, 0.8669], ["O", 0.2878, 0.5018, 0.8311], ["Nd", 0.3544, 0.3575, 0.9337], ["O", 0.2001, 0.8525, 0.6412], ["O", 0.2881, 0.6844, 0.7186], ["O", 0.0533, 0.9154, 0.9044], ["O", 0.3312, 0.188, 0.9625], ["Nd", 0.6955, 0.9565, 0.7366], ["O", 0.4511, 0.4427, 0.7493], ["O", 0.8246, 0.5704, 0.8675], ["O", 0.1662, 0.9882, 0.7654], ["Nd", 0.4246, 0.3848, 0.6742], ["O", 0.7986, 0.9826, 0.6933], ["O", 0.6216, 0.4015, 0.6999], ["O", 0.0303, 0.9965, 0.9602], ["O", 0.0676, 0.8062, 0.8195], ["O", 0.6569, 0.316, 0.958], ["Nd", 0.065, 0.1175, 0.8697], ["Hf", 0.6054, 0.0241, 0.8187], ["O", 0.8567, 0.1635, 0.6364], ["O", 0.5359, 0.4427, 0.8418], ["O", 0.846, 0.6902, 0.9562], ["O", 0.4995, 0.9829, 0.7144], ["O", 0.046, 0.0858, 0.818], ["Nd", 0.3039, 0.7049, 0.812], ["O", 0.985, 0.4722, 0.9602], ["Nd", 0.0589, 0.7593, 0.8702], ["Hf", 0.8815, 0.8739, 0.9329], ["O", 0.4134, 0.6524, 0.7726], ["O", 0.7124, 0.8485, 0.9582], ["O", 0.5322, 0.8377, 0.8351], ["Nd", 0.8477, 0.5107, 0.6705], ["O", 0.3566, 0.6783, 0.6409], ["Hf", 0.6101, 0.1297, 0.9332], ["Nd", 0.3341, 0.9191, 0.752], ["O", 0.5034, 0.5391, 0.96], ["O", 0.9632, 0.9642, 0.6393], ["O", 0.3583, 0.2121, 0.8026], ["Nd", 0.7418, 0.7807, 0.665], ["O", 0.575, 0.4248, 0.903], ["Nd", 0.9278, 0.6048, 0.7943], ["Nd", 0.2613, 0.2229, 0.7443], ["Nd", 0.9704, 0.2629, 0.929], ["O", 0.0383, 0.6333, 0.911], ["Nd", 0.7981, 0.4971, 0.9277], ["O", 0.8427, 0.7123, 0.696], ["O", 0.2983, 0.2137, 0.6379], ["O", 0.9885, 0.4863, 0.64], ["Hf", 0.3739, 0.5674, 0.732], ["O", 0.4482, 0.1231, 0.9092], ["O", 0.1905, 0.3348, 0.7746], ["O", 0.3375, 0.688, 0.9633], ["O", 0.769, 0.8118, 0.7516], ["Hf", 0.6952, 0.1585, 0.6523], ["O", 0.6738, 0.316, 0.6388], ["O", 0.7437, 0.7543, 0.8986], ["O", 0.4712, 0.1759, 0.7482], ["O", 0.79, 0.0984, 0.8431], ["O", 0.1039, 0.0948, 0.7056], ["Nd", 0.1592, 0.0115, 0.6652], ["O", 0.1555, 0.3233, 0.9596], ["Nd", 0.9849, 0.2293, 0.7002], ["O", 0.7876, 0.1504, 0.9589], ["O", 0.474, 0.6204, 0.8835], ["Hf", 0.1519, 0.6235, 0.9423], ["Hf", 0.0856, 0.6359, 0.729], ["O", 0.1593, 0.7925, 0.9622], ["Nd", 0.6841, 0.5814, 0.7366], ["O", 0.6003, 0.1883, 0.838], ["Hf", 0.6325, 0.5669, 0.8745], ["Nd", 0.9778, 0.8857, 0.7308], ["Nd", 0.2457, 0.993, 0.9374], ["Hf", 0.1776, 0.0192, 0.8106], ["O", 0.6959, 0.0908, 0.7813], ["O", 0.7802, 0.2847, 0.9068], ["O", 0.737, 0.2205, 0.6918], ["Nd", 0.5063, 0.7198, 0.9327], ["O", 0.467, 0.0067, 0.9613], ["O", 0.2691, 0.2892, 0.8865], ["O", 0.2395, 0.5353, 0.9165], ["O", 0.5392, 0.6529, 0.707], ["O", 0.9225, 0.6474, 0.7467], ["Hf", 0.5499, 0.1925, 0.7096], ["Nd", 0.3395, 0.8118, 0.673], ["O", 0.5367, 0.544, 0.6405], ["O", 0.9222, 0.1471, 0.7443], ["Nd", 0.4152, 0.4586, 0.7998], ["O", 0.6869, 0.4944, 0.7838], ["O", 0.152, 0.8233, 0.7093], ["Nd", 0.5853, 0.2685, 0.7916], ["O", 0.9882, 0.4657, 0.7067], ["O", 0.8956, 0.0443, 0.9064], ["O", 0.2205, 0.0338, 0.8534], ["O", 0.8313, 0.6604, 0.6384], ["Hf", 0.248, 0.5099, 0.8728], ["O", 0.5802, 0.9492, 0.9117], ["Nd", 0.9675, 0.2239, 0.7913], ["O", 0.3877, 0.1488, 0.6875], ["O", 0.4076, 0.9538, 0.7993], ["O", 0.9011, 0.3922, 0.809], ["Nd", 0.845, 0.331, 0.8578]]}, "definitions": "The barrier for holes is the channel's valence edge less the insulator's, and that for electrons is the insulator's conduction edge less the channel's. By our own rule, the glass's valence edge passes over one filled level for every 20 anions, which in oxides usually puts it 0.2 to 0.7 eV under the highest, and with nitrogen can put it further. Its conduction edge passes over up to as many empty levels that are spread over fewer than ten atoms.", "run_times": ["r²SCAN and HSE06 on the channel's crystal in our DFT code (4 atoms): 11 s on 16 vCPUs (Intel Xeon).", "melt, quench and vibrations of the glass with PET-MAD, 6 runs (98 atoms): 1,223 to 2,092 s each on 4 vCPUs (AMD EPYC, Intel Xeon).", "r²SCAN relaxation of the glass in our DFT code, 6 runs (98 atoms): 242 to 1,511 s each on 16 vCPUs (Intel Xeon).", "levels of the glass in our DFT code, once with HSE06 and twice with dielectric-dependent PBE0, 6 runs (98 atoms): 516 to 1,019 s each on 16 vCPUs (Intel Xeon).", "melt and quench of the insulator on the channel with PET-MAD, 10 runs (275 atoms): 570 to 1,276 s each on 16 vCPUs (AMD EPYC, Intel Xeon).", "r²SCAN relaxation of the stack in our DFT code, 10 runs (365 atoms): 674 to 1,473 s each on 16 vCPUs (Intel Xeon)."]}